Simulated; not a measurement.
{"material": "Sc3MgRu2", "structure_type": "space group P4/mmm", "space_group": "P4/mmm (123)", "method": "Plane-wave PAW DFT, on a perfect, fully ordered crystal. r²SCAN, PBEsol and RPBE each relaxed it at 0 K within its space group, and searched its primitive cell for a lower electronic or magnetic state. Each keeps its own lattice. The main method is r²SCAN, whose lattice and moments any further method takes, with no such search. Spin–orbit coupling is left out unless it's named. The linearised Boltzmann equation was solved with harmonic phonons and their couplings from density-functional perturbation theory. It leaves out thermal expansion, anharmonicity, defects, and scattering by other electrons or by spins. A mean resistivity is that of the mean conductivity. A mean free path is the Fermi surface's ρλ over the resistivity, unless it's weighted by the current.", "lab_check": "This method missed its lab check. At room temperature the main method differed from the measured phonon-limited resistivities of 10 compounds by a factor of 1.6 on average (7 too low). Studies of one compound can differ by 70%. It differed from 16 less certain values, most of which include defects' resistance, by a factor of 1.9 on average (15 too low).", "conventional_cell_by_method": {"r²SCAN": {"a_A": 3.2407, "c_A": 10.7949}, "PBEsol": {"a_A": 3.2071, "c_A": 10.7428}, "RPBE": {"a_A": 3.2787, "c_A": 10.9671}}, "primitive_cell_in_r²SCAN": {"vectors_A": [[3.2407, 0.0, 0.0], [0.0, 3.2407, 0.0], [0.0, 0.0, 10.7949]], "fractional_sites": [["Sc", 0.0, 0.0, 0.0], ["Sc", 0.0, 0.0, 0.285], ["Sc", 0.0, 0.0, 0.715], ["Mg", 0.5, 0.5, 0.5], ["Ru", 0.5, 0.5, 0.1522], ["Ru", 0.5, 0.5, 0.8478]]}, "by_method": {"r²SCAN": {"resistivity_uohm_cm": {"295 K": {"along a": 12.6, "along c": 10.3, "mean": 11.7}, "373 K": {"along a": 16.5, "along c": 13.4, "mean": 15.3}, "673 K": {"along a": 31.7, "along c": 24.3, "mean": 28.8}}, "at_295_K": {"mean_free_path_nm": {"along a": 10.2, "along c": 10.8}, "current_weighted_mean_free_path_nm": {"along a": 11.4, "along c": 11.8}}, "on_the_0_K_Fermi_surface": {"electron_phonon_coupling": 0.238, "transport_coupling": {"along a": 0.231, "along c": 0.231}, "log_mean_phonon_meV": 18.4, "squared_plasma_energy_eV2": {"along a": 21.2, "along c": 25.3}}}, "PBEsol": {"resistivity_uohm_cm": {"295 K": {"along a": 13.3, "along c": 10.5, "mean": 12.2}, "373 K": {"along a": 17.3, "along c": 13.4, "mean": 15.8}, "673 K": {"along a": 33.0, "along c": 23.3, "mean": 29.0}}, "at_295_K": {"mean_free_path_nm": {"along a": 9.54, "along c": 10.1}, "current_weighted_mean_free_path_nm": {"along a": 10.7, "along c": 11.0}}, "on_the_0_K_Fermi_surface": {"electron_phonon_coupling": 0.241, "transport_coupling": {"along a": 0.237, "along c": 0.233}, "log_mean_phonon_meV": 18.6, "squared_plasma_energy_eV2": {"along a": 20.4, "along c": 24.9}}}, "RPBE": {"resistivity_uohm_cm": {"295 K": {"along a": 14.0, "along c": 10.5, "mean": 12.6}, "373 K": {"along a": 18.2, "along c": 13.5, "mean": 16.3}, "673 K": {"along a": 34.9, "along c": 23.9, "mean": 30.3}}, "at_295_K": {"mean_free_path_nm": {"along a": 9.46, "along c": 10.3}, "current_weighted_mean_free_path_nm": {"along a": 10.6, "along c": 11.3}}, "on_the_0_K_Fermi_surface": {"electron_phonon_coupling": 0.232, "transport_coupling": {"along a": 0.225, "along c": 0.223}, "log_mean_phonon_meV": 17.7, "squared_plasma_energy_eV2": {"along a": 18.9, "along c": 24.3}}}, "r²SCAN with spin–orbit coupling": {"resistivity_uohm_cm": {"295 K": {"along a": 13.1, "along c": 10.8, "mean": 12.2}, "373 K": {"along a": 17.1, "along c": 14.0, "mean": 15.9}, "673 K": {"along a": 32.9, "along c": 25.4, "mean": 30.0}}, "at_295_K": {"mean_free_path_nm": {"along a": 9.87, "along c": 10.6}, "current_weighted_mean_free_path_nm": {"along a": 11.1, "along c": 11.5}}, "on_the_0_K_Fermi_surface": {"electron_phonon_coupling": 0.243, "transport_coupling": {"along a": 0.235, "along c": 0.236}, "log_mean_phonon_meV": 18.4, "squared_plasma_energy_eV2": {"along a": 20.6, "along c": 24.6}}}}, "mean_resistivity_at_295_K": {"range_across_methods_as_percent_of_their_mean": 7.1, "over_copper's_in_the_same_functional": {"r²SCAN": 7.07, "PBEsol": 7.53, "RPBE": 6.75, "r²SCAN with spin–orbit coupling": 7.37}}, "convergence_in_r²SCAN_at_295_K": {"meshes": {"electrons": [20, 20, 6], "phonons": [4, 4, 2], "scattering": [20, 20, 8]}, "compared_with": "only a scattering mesh of half the divisions", "largest_change_of_the_resistivity_along_an_axis_percent": -1.3}, "run_times": ["r²SCAN relaxation of the crystal, with a search for lower electronic states, in the DFT code (6 atoms): 112 s on 32 vCPUs (Intel Xeon).", "PBEsol relaxation of the crystal, with a search for lower electronic states, in the DFT code (6 atoms): 50 s on 32 vCPUs (AMD EPYC).", "RPBE relaxation of the crystal, with a search for lower electronic states, in the DFT code (6 atoms): 55 s on 32 vCPUs (AMD EPYC 9755).", "r²SCAN phonons and phonon-limited resistivity, in the DFT code, 2 runs (6 atoms): 860 to 1,107 s each on 32 vCPUs (AMD EPYC 9755, Intel Xeon).", "PBEsol phonons and phonon-limited resistivity, in the DFT code, 2 runs (6 atoms): 785 to 1,086 s each on 32 vCPUs (AMD EPYC 9755, Intel Xeon).", "RPBE phonons and phonon-limited resistivity, in the DFT code, 2 runs (6 atoms): 428 to 526 s each on 32 vCPUs (AMD EPYC 9755, Intel Xeon).", "r²SCAN with spin–orbit coupling phonons and phonon-limited resistivity, in the DFT code, 2 runs (6 atoms): 5,269 to 7,991 s each on 32 vCPUs (AMD EPYC, Intel Xeon)."]}